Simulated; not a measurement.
{"formula": "MnFeIr2", "space_group": "P4/mmm", "property": "optical response and colour of a metal", "method": {"name": "r²SCAN", "program": "dft", "known_error": "In our tests on 21 metals, its reflectance near 633 nm missed the measured one by 4 percentage points in the median, but by 19 to 28 in copper, TiN and AuAl₂, and in an earlier test by 38 in VN."}, "notes": ["The spectrum is that of independent particles, without local fields or spin–orbit coupling. The free electrons' damping isn't calculated, but taken as 0.1 eV. The transitions between bands are smeared by 0.1 eV, and their lifetimes, which would smooth peaks and dips, are left out.", "A reflectance is a flat surface's at normal incidence, and the colour is that of its mirror reflection in daylight. They and ε are means over polarisations. The film is free-standing and has that mean ε, and the sunlight is AM1.5G. The sphere is far smaller than the wavelength, and a value for a range is a mean over photon energy.", "These are the figures of the magnetic order that is given, and can change much with that order. The plasma energy and colour can be far off if the moments are false.", "The lowest plasmon is taken as the first energy at which ε₁ rises through zero with an ε₂ under 2, or under 5 if that zero is sharp.", "The remaining notes are on the crystal's structure and ground state.", "r²SCAN puts the magnetic metals Cr, Fe and Co too low in energy beside many of their compounds, so one that has been made can seem unstable, most of all where that element is among its competing phases.", "r²SCAN can give a metal moments that are too large, or that the real one lacks, and can choose the wrong order."], "values": {"unscreened_plasma_energy_of_free_electrons_eV": 4.49, "least_unscreened_plasma_energy_over_polarisations_eV": 3.91, "polarisation_of_plasmon_and_onset": "across c", "lowest_plasmon_eV": null, "interband_onset_eV": null, "reflectance_percent": {"450 nm": 67, "550 nm": 69, "633 nm": 63, "650 nm": 63}, "permittivity_at_633_nm": {"ε1": 15, "ε2": 49}, "interband_ε2": {"0.5 eV": 31, "0.75 eV": 33, "1 eV": 41, "1.25 eV": 41, "1.5 eV": 42, "2 eV": 50, "3 eV": 24, "5 eV": 8.5}, "colour_CIELAB": {"L*": 86, "a*": -3, "b*": 0, "C*": 3}, "sunlight_absorbed_by_an_opaque_piece_percent": 36, "daylight_through_a_10_nm_film_percent": 7, "width_of_hyperbolic_range_eV": 0.0, "absorption_of_a_small_sphere_in_water_um2_per_um3": {"400 to 700 nm": 6.8, "700 to 1350 nm": 2.7}, "mean_interband_ε2_from_800_to_2500_nm": 38}, "structure": {"cell": {"a": 3.908, "c": 3.54}, "sites": [["Mn", "1a", 0, 0, 0], ["Fe", "1c", 0.5, 0.5, 0], ["Ir", "2e", 0, 0.5, 0.5]], "relaxed_in": "r²SCAN", "starting_structure": "a calculated one from the Alexandria database"}, "ground_state": {"method": "r²SCAN", "program": "dft", "energy_above_hull_meV_per_atom": 43, "magnetic_order": "ferrimagnetic"}, "notes_on_the_results": {"notes": ["The free electrons' plasma energy is 4.49 eV (4.8 across c and 3.9 along c). The plasmon is given for light polarised across c, where the crystal conducts best. That polarisation's ε₁ first rises through zero at 0.71 eV, but with an ε₂ of 39 that is too damped to count as a plasmon. That polarisation has no plasmon up to 24 eV.", "Up to 8 eV, the mean ε₂ of the transitions between bands has a local peak of 53 at 2.1 eV. For light polarised across c, the ε₂ of the transitions between bands is already over 1 at 0.3 eV, the lowest energy that is looked at, so no onset is given.", "At 633 nm, depending on the polarisation, it reflects 62% across c and 66% along c, a contrast of 4 points.", "The absorption of a small sphere of it in water has no strong, clear peak between 0.5 and 5 eV, but rises to 60 μm² per μm³ by 5 eV. The sphere's plasmon needs ε₁ near −3.5 and a small ε₂.", "From 0.51 eV to 0.71 eV, ε₁ is negative for one polarisation and positive for another, and that is the widest of several such stretches. But to count as hyperbolic it has to be larger in size than ε₂ in both, and no such range is 0.05 eV wide. Within that stretch it comes nearest at 0.58 eV, where ε is −20 + 44i across c and 15 + 32i along c."]}, "run_times": {"this_property": ["r²SCAN single point with independent-particle optics (4 atoms, 3,744 k-points, 1,872-point k-mesh for the optics, 73 bands, k·p interpolation between the k-points, spin-polarised): 1.9 min on 4 vCPUs (AMD EPYC)."]}}